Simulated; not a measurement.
{"formula": "Ti5Te6Se2", "space_group": "C2/m", "property": "relaxed structure and formation energy", "method": {"name": "r²SCAN+rVV10", "program": "dft", "known_error": "On compounds with a large volume per atom in our tests, it missed measured formation enthalpies by 0.06 eV per atom and volumes by 1.7% on average. Its competing phases and elements may have used any of our builds. Put on one zero, their energies agreed within 0.13 meV per atom in nine of ten, but about one magnetic run in fifty ended in another state."}, "notes": ["A learned potential took the relaxation's first steps, and DFT finished it. No distortion of lower symmetry was looked for, except any that an order of spins or orbitals brings, so the crystal may be unstable against one.", "The values with spin–orbit coupling rest on a further run, with no atom moved and the spins started along c. All the others leave it out.", "The hull is built from a list of measured and predicted phases of these elements, in the same method. Most of those were relaxed by a learned potential and then loosely by DFT, which in a few left the potential's cell as it was.", "In our tests the cohesive energies of 22 transition metals missed by 0.4 eV per atom on average, and a compound carries its elements' errors in proportion.", "The states at the Fermi level are averaged over about 0.1 eV.", "A label such as Ti1 counts that element's sites, in the structure's order.", "The formation energy is relative to ω-Ti (lower in r²SCAN+rVV10 than its usual form), trigonal Te and trigonal Se.", "Our list of phases has no other structure of this formula, so none was compared.", "Without a U, r²SCAN+rVV10 can turn an insulating sulfide or selenide with moments into a metal, as r²SCAN did GaV₄S₈ in our tests, though most such metals had no gap in HSE06 either.", "r²SCAN+rVV10 can give a metal moments that are too large, or that the real one lacks, and can choose the wrong order."], "structure": {"cell": {"a": 12.59, "b": 7.749, "c": 8.997, "beta": 132.54}, "sites": [["Ti", "2a", 0, 0, 0], ["Ti", "4h", 0, 0.2962, 0.5], ["Ti", "4i", 0.2619, 0, 0.0338], ["Te", "4i", 0.0297, 0, 0.3326], ["Te", "8j", 0.2047, 0.2584, 0.178], ["Se", "4i", 0.4642, 0, 0.6788]], "relaxed_in": "r²SCAN+rVV10", "before_relaxation": {"source": "a calculated one, made by putting other elements into a structure from the Materials Project or the Crystallography Open Database and relaxing it with the learned potential PET-OMat", "space_group": "C2/m", "cell": {"a": 12.696, "b": 7.81, "c": 9.122, "beta": 132.92}, "sites": [["Ti", "2a", 0, 0, 0], ["Ti", "4h", 0, 0.2932, 0.5], ["Ti", "4i", 0.2593, 0, 0.0312], ["Te", "4i", 0.0327, 0, 0.3338], ["Te", "8j", 0.2045, 0.2602, 0.176], ["Se", "4i", 0.4659, 0, 0.676]]}}, "values": {"formation_energy_eV_per_atom": -0.988, "energy_above_hull_meV_per_atom": 6, "cohesive_energy_eV_per_atom": 4.45, "band_gap_eV": 0.0, "states_at_fermi_level_per_eV_per_atom": 0.37, "unenhanced_sommerfeld_coefficient_mJ_per_K2_per_mol_of_atoms": 0.88, "density_g_per_cm3": 5.97, "volume_Å3_per_atom": 24.87, "magnetic_order": "antiferromagnetic", "kind_of_order_is_decided_in_this_method": true, "net_moment_μB_per_formula_unit": 0.0, "formation_energy_with_spin_orbit_eV_per_atom": -0.983, "band_gap_with_spin_orbit_eV": 0.0, "states_at_fermi_level_with_spin_orbit_per_eV_per_atom": 0.37, "dimensions_of_bonding": 3, "is_polar": false, "nearest_neighbours_Å": {"Ti–Se": 2.5, "Ti–Te": 2.73}, "neighbours": {"Ti1": "6 Te (2 at 2.75 and 4 at 2.76 Å) and 2 Ti at 3.10 Å [TiTe₆ octahedron]", "Ti2": "2 Se at 2.50 Å (102° apart), 4 Te (2 at 2.80 and 2 at 2.90 Å) and 3 Ti (1 at 3.16 and 2 at 3.47 Å) [TiSe₂Te₄ octahedron, angles 76 to 102°]", "Ti3": "1 Se at 2.55 Å, 5 Te (2 at 2.73, 1 at 2.82 and 2 at 2.90 Å) and 3 Ti (1 at 3.10 and 2 at 3.47 Å) [TiSeTe₅ octahedron, angles 80 to 97°]", "Te1": "4 Ti (1 at 2.75, 1 at 2.82 and 2 at 2.90 Å)", "Te2": "4 Ti at 2.73 to 2.90 Å", "Se": "3 Ti (2 at 2.50 and 1 at 2.55 Å)"}, "lowest_mixture_of_other_formulas": [{"formula": "Ti5Te8", "space_group": "C2/m", "share_of_atoms": 0.5, "formation_energy_eV_per_atom": -0.867, "structure_is_from": "the Materials Project"}, {"formula": "Ti3Se4", "space_group": "P6_3/m", "share_of_atoms": 0.269, "formation_energy_eV_per_atom": -1.373, "structure_is_from": "the Materials Project"}, {"formula": "TiTe2", "space_group": "P-3m1", "share_of_atoms": 0.231, "formation_energy_eV_per_atom": -0.83, "structure_is_from": "the Materials Project"}], "energy_above_that_mixture_meV_per_atom": 6}, "notes_on_the_results": {"notes": ["Through its 6 Te, Ti1 shares faces with 2 Ti, and corners with 12 Ti (Ti–Te–Ti 124 to 126°). Through its 4 Te and 2 Se, Ti2 shares edges with 6 Ti, and corners with 4 Ti (Ti–Te–Ti 124 to 126°). Through its 5 Te and 1 Se, Ti3 shares a face with 1 Ti, edges with 6 Ti, and corners with 2 Ti (Ti–Te–Ti 125°)."]}, "run_times": {"relaxation_and_ground_state": ["The learned potential PET-MAD, first guess at the structure, which DFT may not use (13 atoms): 13 s on 4 vCPUs (Intel Xeon).", "r²SCAN+rVV10 single point (13 atoms, 3×3×3 k-mesh, spin-polarised): 25 s on 4 vCPUs (AMD EPYC).", "r²SCAN+rVV10 single point, 24 runs: from 9 s (13 atoms, 150 k-points, light settings) to 64 s (26 atoms, 80 k-points, spin-polarised, light settings) on 16 vCPUs (AMD EPYC), summing to 13 min.", "r²SCAN+rVV10 relaxation, 2 runs (spin-polarised, 6 steps): 35 s (13 atoms, 5×5×5 k-mesh) and 2.6 min (26 atoms, 147 k-points) on 16 vCPUs (AMD EPYC).", "r²SCAN+rVV10 single point, 4 runs (spin-polarised, light settings): from 2.5 min (26 atoms, 80 k-points) to 6.3 min (26 atoms, 90 k-points) on 16 vCPUs (AMD EPYC), summing to 15 min.", "r²SCAN+rVV10 single point with band energies (26 atoms, 147 k-points, bands at 113 k-points, spin-polarised): 2.4 min on 16 vCPUs (AMD EPYC).", "r²SCAN+rVV10 single point with density of states (26 atoms, 36 k-points, 288-point k-mesh for the density of states, spin-polarised): 57 s on 16 vCPUs (AMD EPYC).", "r²SCAN+rVV10+SOC single point with density of states (26 atoms, 36 k-points, 288-point k-mesh for the density of states): 3.7 min on 16 vCPUs (AMD EPYC).", "Together these used 10 vCPU-hours."]}}